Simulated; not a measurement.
{"formula": "CoRh2O4", "space_group": "Fd-3m", "property": "relaxed structure and formation energy", "method": {"name": "r²SCAN+U (U = 2.3 eV on Co)", "program": "dft", "known_error": "On oxides and halides with a U in our tests, it missed measured formation enthalpies by 0.03 eV per atom and volumes by 1% on average. Its competing phases and elements may have used any of our builds. Put on one zero, their energies agreed within 0.13 meV per atom in nine of ten, but about one magnetic run in fifty ended in another state."}, "notes": ["A learned potential took the relaxation's first steps, and DFT finished it. No distortion of lower symmetry was looked for, except any that an order of spins or orbitals brings, so the crystal may be unstable against one.", "The hull is built from a list of measured and predicted phases of these elements, in the same method. Most of those were relaxed by a learned potential and then loosely by DFT, which in a few left the potential's cell as it was.", "The energies of the metals with a U, and of O₂, F₂ and Cl₂, each have a shift that is fitted to measured formation enthalpies.", "The formation energy is relative to Co's fitted energy, fcc Rh and O₂'s fitted energy.", "Our list of phases has no other structure of this formula, so none was compared.", "In our tests on oxides, the gap in r²SCAN with a U missed measured ones by 0.5 eV on average, and was about as often too wide as too narrow.", "r²SCAN+U can choose the wrong magnetic order, or give one to a crystal that really has none."], "caution": "Some of these results are doubtful; see the notes after them.", "structure": {"origin_choice": 2, "cell": {"a": 8.528}, "sites": [["Co", "8a", 0.125, 0.125, 0.125], ["Rh", "16d", 0.5, 0.5, 0.5], ["O", "32e", 0.26, 0.26, 0.26]], "relaxed_in": "r²SCAN+U (U = 2.3 eV on Co)", "before_relaxation": {"source": "a calculated one from the Materials Project", "space_group": "Fd-3m", "origin_choice": 2, "cell": {"a": 8.504}, "sites": [["Co", "8a", 0.125, 0.125, 0.125], ["Rh", "16d", 0.5, 0.5, 0.5], ["O", "32e", 0.2589, 0.2589, 0.2589]]}}, "values": {"formation_energy_eV_per_atom": -1.107, "energy_above_hull_meV_per_atom": 0, "band_gap_eV": 1.28, "gap_is_direct": true, "least_direct_gap_eV": 1.28, "density_g_per_cm3": 7.04, "volume_Å3_per_atom": 11.08, "magnetic_order": "antiferromagnetic", "kind_of_order_is_decided_in_this_method": true, "net_moment_μB_per_formula_unit": 0.0, "dimensions_of_bonding": 3, "is_polar": false, "nearest_neighbours_Å": {"Co–O": 1.99, "Rh–O": 2.05}, "neighbours": {"Co": "4 O at 1.99 Å [CoO₄ tetrahedron]", "Rh": "6 O at 2.05 Å [RhO₆ octahedron, angles 85 to 95°]", "O": "1 Co at 1.99 Å and 3 Rh at 2.05 Å"}, "shortest_distances_of_other_pairs_Å": {"Rh–Rh": 3.02, "Co–Rh": 3.54, "Co–Co": 3.69}, "lowest_mixture_of_other_formulas": [{"formula": "Rh2O3", "space_group": "Pbcn", "share_of_atoms": 0.571, "formation_energy_eV_per_atom": -0.983, "structure_is_from": "the Materials Project"}, {"formula": "Co5RhO8", "space_group": "R-3m", "share_of_atoms": 0.4, "formation_energy_eV_per_atom": -1.256, "structure_is_by_analogy": true}, {"formula": "Rh", "share_of_atoms": 0.029}], "energy_above_that_mixture_meV_per_atom": -44}, "measured": ["The measured magnetic order of its Co atoms is antiferromagnetic, with two opposed sublattices, k = (0, 0, 0), at 4 K, by neutron diffraction, on a powder (Ge et al., arXiv:1706.05881, 2017).", "The measured ordered moment of its Co atoms is 3.11 μB, at 4 K, by neutron diffraction, on a powder (Ge et al., arXiv:1706.05881, 2017).", "The measured Néel temperature of its Co atoms is 25.7 K, by heat capacity, on a polycrystal (Ge et al., arXiv:1706.05881, 2017).", "The measured Weiss temperature is −35.8 K, from the magnetic susceptibility, on a polycrystal (Ge et al., arXiv:1706.05881, 2017).", "The measured top of the magnon band is about 3.8 meV, at 4 K, by inelastic neutron scattering, on a powder (Ge et al., arXiv:1706.05881, 2017).", "A real order can be non-collinear, or repeat over a longer distance than any of the few arrangements that are calculated.", "An ordered moment that is measured by neutrons includes the orbital part, and in an antiferromagnet is lowered by zero-point fluctuations of the spins, while a calculated one is the spin within a sphere."], "notes_on_the_results": {"notes": ["Through its 4 O, Co shares corners with 12 Rh. Through its 6 O, Rh shares edges with 6 Rh, and corners with 6 Co.", "The relaxed crystal is itself among the listed phases, one from the Materials Project, and the Materials Project or the COD lists a sample in its space group.", "Occupations of the d shells' natural orbitals, out of 1 for each spin, with U = 2.3 eV on Co: Co, majority 0.99 × 5 and minority 0.99 × 2, 0.11 × 3.", "The electrons with a U may settle in several states, and this is the lowest that a search found in this cell.", "The band gap is direct, at X. The valence bands are as high at W, to within 0.01 eV."]}, "run_times": {"relaxation_and_ground_state": ["r²SCAN+U single point, 12 runs (spin-polarised): from 6 s (14 atoms, 3×3×3 k-mesh, light settings) to 26 s (28 atoms, 32 k-points, light settings) on 4 vCPUs, summing to 2.3 min.", "r²SCAN+U search for the lowest filling of the orbitals, 2 runs (14 atoms, 16 k-points, spin-polarised, light settings): 6 to 30 s each on 4 vCPUs (AMD EPYC).", "r²SCAN+U relaxation (14 atoms, 4×4×4 k-mesh, spin-polarised, 4 steps): 12 s on 4 vCPUs (Intel Xeon).", "r²SCAN+U single point (14 atoms, 4×4×4 k-mesh, light settings): 6 s on 4 vCPUs (AMD EPYC).", "r²SCAN+U single point with band energies, 3 runs (14 atoms, 6×6×6 k-mesh, spin-polarised): from 18 s (bands at 26 k-points) to 34 s (bands at 21 k-points) on 4 vCPUs, summing to 72 s.", "Together these used 18 vCPU-minutes."]}}